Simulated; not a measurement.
{"formula": "UFe2Al10", "space_group": "Cmcm", "property": "magnetic ground state among collinear orders", "method": {"name": "r²SCAN", "program": "dft", "known_error": "On compounds of Ce, Yb and the actinides in our tests, it told rightly whether a magnet has a net moment or is an antiferromagnet in 29 of 41, and gave moments to 30 of 43 that have no magnetic order."}, "notes": ["The moments are spins alone, and a site's is that within a sphere whose radius is about 0.4 of its atom's shortest bond.", "A partly filled 5f shell has several states in r²SCAN, and a calculation can end in one that is up to 0.1 eV per atom above the lowest, with another gap and another ranking of the magnetic orders. In our tests, r²SCAN's volumes for metals with moments on uranium ran from 4% too small to 7% too large.", "The moments on uranium are the spins alone, without the orbital moment, which opposes the spin and is usually as large or larger. The real moments on uranium, and their order, may be quite different, and in many such metals they vanish.", "Spin–orbit coupling, which is left out, splits the 5f bands of uranium, and DFT can miss strong correlation in them, so the real states at the Fermi level may be quite different.", "r²SCAN can give a metal moments that are too large, or that the real one lacks, and can choose the wrong order."], "caution": "Some of these results are doubtful; see the notes after them.", "structure": {"cell": {"a": 8.839, "b": 10.152, "c": 8.894}, "sites": [["U", "4c", 0, 0.1204, 0.25], ["Fe", "8d", 0.25, 0.25, 0], ["Al", "8e", 0.2261, 0, 0], ["Al", "8f", 0, 0.1597, 0.5975], ["Al", "8f", 0, 0.3753, 0.0512], ["Al", "8g", 0.1511, 0.6286, 0.25], ["Al", "8g", 0.2294, 0.3608, 0.25]], "relaxed_in": "r²SCAN", "starting_structure": "a calculated one from the Materials Project"}, "values": {"magnetic_order": "antiferromagnetic", "kind_of_order_is_decided_in_this_method": false, "net_moment_μB_per_formula_unit": 0.0, "site_moments_μB": {"U": [2.36, -2.36], "Fe": [1.17, -1.17, 1.03, -1.03, 0.0]}, "list_of_orders": [{"order": "parallel spins (0.1 μB on Fe)", "energy_meV_per_magnetic_atom": 0}, {"order": "spins opposed in none of the Fe–U pairs at 3.40 Å, none of the U–U pairs at 5.07 Å and half at 6.72 Å (0.8 μB on only half of the Fe)", "energy_meV_per_magnetic_atom": 0.7}, {"order": "the ground state's order (spins opposed in half of the Fe–U pairs at 3.40 Å, half of the U–U pairs at 5.07 Å and half at 6.72 Å)", "energy_meV_per_magnetic_atom": 1.1}, {"order": "spins opposed in all of the Fe–U pairs at 3.40 Å, all of the U–U pairs at 5.07 Å and all at 6.72 Å (0.4 μB on Fe)", "energy_meV_per_magnetic_atom": 1.6}]}, "measured": ["Measurements find no magnetic order, down to 3 K, by neutron diffraction (Halevy et al., Journal of Alloys and Compounds, 2006)."], "ground_state": {"method": "r²SCAN", "program": "dft", "energy_above_hull_meV_per_atom": 0}, "notes_on_the_results": {"notes": ["By their coarse meshes of k-points, the list's energies can be several meV off.", "The magnetic order is undecided, since a last start reached a state below the one that is given, and no other orders were tried there. Spins are opposed in half of the Fe–U pairs at 3.40 Å and in none at 4.90 Å. The spins form (111) layers 1.4 to 2.0 Å apart, three up and three down.", "This is the lowest state, but for one that is told of below, found from 16 collinear starts. The list's distances and energies, per magnetic atom, are from rougher runs with fewer k-points, on the structure relaxed from parallel spins. With the two compared states relaxed and with the full k-points, this state lies 1.9 meV per magnetic atom below parallel spins. The list leaves out further states, from +2.7 up. The atoms that count as magnetic here are all of the U and half of the Fe.", "Relaxed from the opposed order's symmetrised structure and larger moments, the crystal reaches a state with opposed spins that lies 9.6 meV per magnetic atom below the state that is given. So it would distort, and the values are the undistorted crystal's.", "In its magnetic order, a distortion strains the crystal by up to 0.3% and shifts atoms by up to 0.02 Å, which is averaged out in the structure that is given.", "Its bands and formation energy have no values with spin–orbit coupling, since the run with it ended with other moments than the run without, which may or may not be the coupling's doing.", "The sizes of their spin moments in μB with the coupling, and in brackets without it, are: U 2.16 (2.36), Fe 0.84 to 1.14 (0.00 to 1.14)."]}}